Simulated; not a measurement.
{"subject": "A step of wet etching: the Ge–Sn bond of Ge(OH)₃–SnH₃, attacked in water by OH⁻, with 3 further water molecules", "context": "The cluster is a free molecule that stands for one site of GeSn, with no lattice to hold it. The etchant is met in TMAH, KOH and ammonia baths. Clusters and etchants are crossed systematically, so this needn't be a workable etch, and one step's rate isn't a film's etch rate.", "cluster_smiles": "[OH][Ge:1]([OH])([OH])[SnH3:2]", "etchant_smiles": "[OH-:3]", "numbered_atoms": "1 is the centre, 2 leaves it, and 3 or an atom like it attacks. Protons on N, O, S and halogens are free to move, so the names are of the starting forms.", "total_charge": -1, "method": {"search": "A learned potential (OrbMol-v2), with a correction for the solvent that we fitted to DFT, searched at random for the complexes, intermediates and saddles, with protons passing directly or by way of the other molecules. It kept only paths on which the named etchant breaks the named bond, though a water may bind the centre too, and which leave the cluster's other bonds whole. So an attack by another of the molecules, on another bond or on a capping group may be faster. Most of that search ran on a quicker network that we taught to copy the potential, which then refined the lowest. All structures are closed shells, so no path by way of radicals, or of the solid's own electrons and holes, was searched.", "structures_and_vibrations": "B3LYP-D4 in PySCF, in a C-PCM continuum of water with SMD's radii (but at least 2 Å for metals), then converged the lowest candidates, followed each saddle downhill to both its ends by relaxations in short steps, and gave the vibrations, by differences of its forces. Its basis is def2-SVP on H to F, and def2-TZVP on heavier atoms without the main groups' f functions, with diffuse functions on N, chalcogens and halogens. Every structure, vibration and energy here is from DFT or beyond. ", "energies": "Final energies are single points by PySCF, in the def2-TZVPD basis with density fitting, in SMD's continuum of water at 25 °C, with SMD18's radii for Br and I and at least 2 Å for each metal. Elements past Kr have def2's scalar-relativistic core potentials, and there is no other relativity, no spin–orbit coupling and no counterpoise correction. The second continuum is C-PCM, with 1.2 times the van der Waals radii (1.32 Å for H, and at least 2.4 Å for metals) and no surface tensions. The values in a vacuum are on the same structures. There most ions with two or more negative charges don't bind their last electrons, which only the basis holds in. CCSD(T) is a composite estimate of its basis limit in a vacuum, with ωB97M-V's solvation energy added: Hartree–Fock in quadruple zeta, MP2's correlation extrapolated from triple and quadruple zeta (both by PySCF), and Psi4's DLPNO-CCSD(T) less its local MP2 in triple zeta, with its normal cut-offs, but for a tight one on pairs and looser ones on triples. The bases are jun-cc-pV(n+d)Z for H, B to F and Al to Cl, cc-pwCVnZ for the d block, and aug-cc-pwCVnZ less its highest diffuse shell for the heavier p block, with core potentials from Cu on. The d block's outer cores and the heavier p block's d shells are correlated, and other cores are frozen. On 14 small reactions of ours, the local approximation was 0.014 eV (0.6% of their mean size) from canonical CCSD(T) on average, and at most 0.04 eV (3%), and bound every complex a little too weakly.", "charges_and_bond_orders": "Charges, Wiberg's bond orders (both in intrinsic atomic orbitals) and frontier levels are ωB97M-V's in SMD. Atoms are numbered by their lines in that point's own structure, and angles are in degrees.", "free_energies": "A free energy adds to each method's energy the zero-point and thermal terms of a rigid rotor and harmonic oscillator, with Grimme's free-rotor entropy for soft modes, at 1 mol/L. Each state is the lowest arrangement that was found for it, with no symmetry number or entropy of conformers, so values are for one bond. Changes of conformer and of hydrogen bonds, the moves of protons away from an intermediate's centre or within the reactants' and products' complexes, and a metal's uptake of water are all taken to be fast.", "barriers_and_rates": "The barrier is the largest rise in free energy along the path, from the separate reactants, their complex, or any intermediate that is reached before that rise's top. B3LYP-D4, with estimated thermal terms, judges which minima off the path are so reached. But where such a minimum seemed deep enough to raise the barrier, and its way in lay within about 30 kJ/mol of that top, ωB97M-V at 25 °C settles it for all methods. Every method's barrier is along the path that is lowest by ωB97M-V, which needn't be its own lowest. Rates are Eyring's, with no tunnelling or recrossing. The continuum is that of pure water at 25 °C at every temperature, which is a rough stand-in for a hot or concentrated bath, and its own entropy is counted in the energy. Bringing molecules together costs a gas's entropy here, so a barrier from the separate reactants probably grows too fast with temperature, by roughly 15 kJ/mol in 100 K, and these rates give no reliable activation energy."}, "known_errors": "These calculations missed their check against measurements, in every method. On 31 measured rates of molecules in water, ωB97M-V's barriers are 13 kJ/mol (17%) off on average, which is over a hundredfold in rate. It orders 49 of 53 clearly different pairs of molecules' rates rightly, but its differences are about as far off as the measured ones are large. Against 19 etch rates of Si, Ge and their compounds, each taken as one site's barrier, it's 27 kJ/mol (30%) off, and orders only 16 of 21 clear pairs rightly, so it doesn't predict selectivities. Its 22 activation energies are 30 kJ/mol (51%) too low on average. No molecule tested an oxidation, fluoride's attack on Si, or any bond of Si or Ge but Si–O, and nothing tested HfO₂, ZrO₂, a low-k film or any III–V compound but AlN. Water's own path also runs in such a bath, so a barrier above water's doesn't mean that this etchant slows the step. In our own tests, three new searches in place of the one, with an earlier and less thorough way of following them up, moved 102 barriers by 4 kJ/mol (6%) on average, 13 of them by over 10, and by at most 26. Converging and vibrating the structures again in a triple-zeta basis on every atom moved 21 smaller cases' barriers by 1.2 kJ/mol (1.4%) on average, and by at most 4. The forces leave out the grid's response. Adding it, on a finer grid, moved 34 structures' free energies by 0.3 kJ/mol on average (0.4% of a typical barrier), and by at most 3.", "separate_reactants": {"about": "The zero of every level is the cluster alone at 1 mol/L, and the etchant together with its waters at 1 mol/L, each in the continuum.", "cluster": {"centre": "Ge2", "centre's_charge": 1.27, "centre's_neighbours": [{"atoms": "Ge2–Sn5", "group": "SnH₃, which leaves", "length_ang": 2.63, "bond_order": 0.86, "charge": 0.58}, {"atoms": "Ge2–O1", "group": "OH", "length_ang": 1.817, "bond_order": 0.73, "charge": -0.89, "hydrogen_bonds_accepted": 0, "angle_from_the_leaving_atom": 115}, {"atoms": "Ge2–O3", "group": "OH", "length_ang": 1.804, "bond_order": 0.75, "charge": -0.89, "hydrogen_bonds_accepted": 0, "angle_from_the_leaving_atom": 118}, {"atoms": "Ge2–O4", "group": "OH", "length_ang": 1.81, "bond_order": 0.74, "charge": -0.89, "hydrogen_bonds_accepted": 0, "angle_from_the_leaving_atom": 117}], "highest_filled_eV": -9.668, "lowest_empty_eV": 0.619}, "etchant_with_its_waters": {"molecules": "OH⁻ + 3 H₂O", "highest_filled_eV": -9.85}}, "mechanism": "associative: the centre takes a new group, and the bond breaks afterwards", "lowest_path_found": [{"point": "the reactants' complex", "molecules": "GeSnH₅O₃⁻ + 4 H₂O", "free_energy_at_25_C_kJ_per_mol": {"ωB97M-V": 11.1, "PBE0-D3(BJ)": 6.6, "r²SCAN-D4": 2.2, "LC-ωPBE-D3(BJ)": 14.3, "ωB97M-V in C-PCM": 3.5}, "energy_without_thermal_terms_by_ωB97M-V_kJ_per_mol": -66.7, "centre": "Ge2", "centre's_charge": 1.25, "centre's_neighbours": [{"atoms": "Ge2–Sn5", "group": "SnH₃, which leaves", "length_ang": 2.626, "bond_order": 0.86, "charge": 0.47}, {"atoms": "Ge2–O1", "group": "O", "length_ang": 1.741, "bond_order": 0.97, "charge": -1.03, "hydrogen_bonds_accepted": 2, "angle_from_the_leaving_atom": 116}, {"atoms": "Ge2–O3", "group": "OH", "length_ang": 1.831, "bond_order": 0.7, "charge": -0.91, "hydrogen_bonds_accepted": 0, "angle_from_the_leaving_atom": 111}, {"atoms": "Ge2–O4", "group": "OH", "length_ang": 1.826, "bond_order": 0.7, "charge": -0.93, "hydrogen_bonds_accepted": 0, "angle_from_the_leaving_atom": 111}], "imaginary_modes_counted_as_real_per_cm": ["62i"]}, {"point": "saddle 1", "what": "Between the two ends of its descents, Ge2–O9 forms.", "unstable_mode_per_cm": "99i", "that_mode_mostly_changes": ["Ge2–O9"], "free_energy_at_25_C_kJ_per_mol": {"ωB97M-V": 32.0, "PBE0-D3(BJ)": 35.2, "r²SCAN-D4": 26.7, "LC-ωPBE-D3(BJ)": 38.9, "ωB97M-V in C-PCM": 17.3}, "energy_without_thermal_terms_by_ωB97M-V_kJ_per_mol": -44.9, "centre": "Ge2", "centre's_charge": 1.24, "centre's_neighbours": [{"atoms": "Ge2–Sn5", "group": "SnH₃, which leaves", "length_ang": 2.611, "bond_order": 0.87, "charge": 0.54}, {"atoms": "Ge2–O1", "group": "OH", "length_ang": 1.815, "bond_order": 0.73, "charge": -0.86, "hydrogen_bonds_accepted": 1, "angle_from_the_leaving_atom": 118}, {"atoms": "Ge2–O3", "group": "OH", "length_ang": 1.848, "bond_order": 0.67, "charge": -0.92, "hydrogen_bonds_accepted": 0, "angle_from_the_leaving_atom": 109}, {"atoms": "Ge2–O4", "group": "OH", "length_ang": 1.817, "bond_order": 0.72, "charge": -0.9, "hydrogen_bonds_accepted": 0, "angle_from_the_leaving_atom": 122}, {"atoms": "Ge2–O9", "group": "OH", "length_ang": 2.516, "bond_order": 0.19, "charge": -0.91, "hydrogen_bonds_accepted": 2, "angle_from_the_leaving_atom": 81}]}, {"point": "intermediate 1", "what": "an adduct", "molecules": "GeSnH₇O₄⁻ + 3 H₂O", "free_energy_at_25_C_kJ_per_mol": {"ωB97M-V": 14.6, "PBE0-D3(BJ)": 23.2, "r²SCAN-D4": 12.5, "LC-ωPBE-D3(BJ)": 24.0, "ωB97M-V in C-PCM": 1.2}, "energy_without_thermal_terms_by_ωB97M-V_kJ_per_mol": -70.1, "centre": "Ge2", "centre's_charge": 1.27, "centre's_neighbours": [{"atoms": "Ge2–Sn5", "group": "SnH₃, which leaves", "length_ang": 2.635, "bond_order": 0.86, "charge": 0.45}, {"atoms": "Ge2–O1", "group": "OH", "length_ang": 1.956, "bond_order": 0.51, "charge": -0.92, "hydrogen_bonds_accepted": 1, "angle_from_the_leaving_atom": 94}, {"atoms": "Ge2–O3", "group": "OH", "length_ang": 1.835, "bond_order": 0.69, "charge": -0.9, "hydrogen_bonds_accepted": 0, "angle_from_the_leaving_atom": 119}, {"atoms": "Ge2–O4", "group": "OH", "length_ang": 1.852, "bond_order": 0.66, "charge": -0.86, "hydrogen_bonds_accepted": 1, "angle_from_the_leaving_atom": 129}, {"atoms": "Ge2–O8", "group": "OH", "length_ang": 1.955, "bond_order": 0.53, "charge": -0.9, "hydrogen_bonds_accepted": 1, "angle_from_the_leaving_atom": 90}]}, {"point": "saddle 2", "what": "Between the two ends of its descents, Ge2–Sn5 breaks.", "unstable_mode_per_cm": "100i", "that_mode_mostly_changes": ["Ge2–Sn5"], "free_energy_at_25_C_kJ_per_mol": {"ωB97M-V": 49.3, "PBE0-D3(BJ)": 48.2, "r²SCAN-D4": 40.9, "LC-ωPBE-D3(BJ)": 67.4, "ωB97M-V in C-PCM": 24.5}, "energy_without_thermal_terms_by_ωB97M-V_kJ_per_mol": -27.1, "centre": "Ge2", "centre's_charge": 1.64, "centre's_neighbours": [{"atoms": "Ge2–Sn5", "group": "SnH₃, which leaves", "length_ang": 3.291, "bond_order": 0.31, "charge": -0.1}, {"atoms": "Ge2–O1", "group": "OH", "length_ang": 1.798, "bond_order": 0.76, "charge": -0.86, "hydrogen_bonds_accepted": 0, "angle_from_the_leaving_atom": 83}, {"atoms": "Ge2–O3", "group": "OH", "length_ang": 1.813, "bond_order": 0.71, "charge": -0.84, "hydrogen_bonds_accepted": 1, "angle_from_the_leaving_atom": 83}, {"atoms": "Ge2–O4", "group": "OH", "length_ang": 1.793, "bond_order": 0.74, "charge": -0.92, "hydrogen_bonds_accepted": 0, "angle_from_the_leaving_atom": 178}, {"atoms": "Ge2–O6", "group": "OH", "length_ang": 1.815, "bond_order": 0.7, "charge": -0.84, "hydrogen_bonds_accepted": 1, "angle_from_the_leaving_atom": 82}]}, {"point": "intermediate 2", "what": "an intermediate with the bond broken and a new group on the centre", "molecules": "GeH₄O₄ + SnH₃⁻ + 3 H₂O", "free_energy_at_25_C_kJ_per_mol": {"ωB97M-V": 32.5, "PBE0-D3(BJ)": 28.5, "r²SCAN-D4": 21.3, "LC-ωPBE-D3(BJ)": 53.8, "ωB97M-V in C-PCM": 10.2}, "energy_without_thermal_terms_by_ωB97M-V_kJ_per_mol": -45.7, "centre": "Ge2", "centre's_charge": 1.77, "centre's_neighbours": [{"atoms": "Ge2–Sn5", "group": "SnH₃, which leaves", "length_ang": 4.206, "bond_order": 0, "charge": -0.09}, {"atoms": "Ge2–O1", "group": "OH", "length_ang": 1.789, "bond_order": 0.73, "charge": -0.85, "hydrogen_bonds_accepted": 1, "angle_from_the_leaving_atom": 70}, {"atoms": "Ge2–O3", "group": "OH", "length_ang": 1.775, "bond_order": 0.78, "charge": -0.87, "hydrogen_bonds_accepted": 0, "angle_from_the_leaving_atom": 75}, {"atoms": "Ge2–O4", "group": "OH", "length_ang": 1.787, "bond_order": 0.74, "charge": -0.85, "hydrogen_bonds_accepted": 1, "angle_from_the_leaving_atom": 71}, {"atoms": "Ge2–O8", "group": "OH", "length_ang": 1.756, "bond_order": 0.83, "charge": -0.88, "hydrogen_bonds_accepted": 0, "angle_from_the_leaving_atom": 179}]}, {"point": "saddle 3", "what": "Between the two ends of its descents, H12 moves from O4 to Sn5.", "unstable_mode_per_cm": "1084i", "that_mode_mostly_changes": ["O4–H12", "Sn5–H12"], "free_energy_at_25_C_kJ_per_mol": {"ωB97M-V": 75.5, "PBE0-D3(BJ)": 70.9, "r²SCAN-D4": 56.9, "LC-ωPBE-D3(BJ)": 82.9, "ωB97M-V in C-PCM": 56.6}, "energy_without_thermal_terms_by_ωB97M-V_kJ_per_mol": 11.6, "centre": "Ge2", "centre's_charge": 1.73, "centre's_neighbours": [{"atoms": "Ge2–Sn5", "group": "SnH₄, which leaves", "length_ang": 4.272, "bond_order": 0, "charge": 0.23}, {"atoms": "Ge2–O1", "group": "OH", "length_ang": 1.792, "bond_order": 0.74, "charge": -0.89, "hydrogen_bonds_accepted": 0, "angle_from_the_leaving_atom": 126}, {"atoms": "Ge2–O3", "group": "OH", "length_ang": 1.813, "bond_order": 0.68, "charge": -0.86, "hydrogen_bonds_accepted": 1, "angle_from_the_leaving_atom": 68}, {"atoms": "Ge2–O4", "group": "O", "length_ang": 1.733, "bond_order": 0.94, "charge": -0.98, "hydrogen_bonds_accepted": 2, "angle_from_the_leaving_atom": 45}, {"atoms": "Ge2–O6", "group": "OH", "length_ang": 1.781, "bond_order": 0.77, "charge": -0.91, "hydrogen_bonds_accepted": 0, "angle_from_the_leaving_atom": 127}], "other_changing_bonds": [{"atoms": "O4–H12", "length_ang": 1.397, "bond_order": 0.25}, {"atoms": "Sn5–H12", "length_ang": 1.883, "bond_order": 0.7}]}, {"point": "the products' complex", "molecules": "GeH₃O₄⁻ + SnH₄ + 3 H₂O", "free_energy_at_25_C_kJ_per_mol": {"ωB97M-V": 14.3, "PBE0-D3(BJ)": 23.5, "r²SCAN-D4": 13.2, "LC-ωPBE-D3(BJ)": 16.1, "ωB97M-V in C-PCM": 10.5}, "energy_without_thermal_terms_by_ωB97M-V_kJ_per_mol": -47.3, "centre": "Ge2", "centre's_charge": 1.7, "centre's_neighbours": [{"atoms": "Ge2–Sn5", "group": "SnH₄, which leaves", "length_ang": 4.246, "bond_order": 0, "charge": 0.65}, {"atoms": "Ge2–O1", "group": "OH", "length_ang": 1.809, "bond_order": 0.7, "charge": -0.9, "hydrogen_bonds_accepted": 0}, {"atoms": "Ge2–O3", "group": "O", "length_ang": 1.721, "bond_order": 0.99, "charge": -1.03, "hydrogen_bonds_accepted": 2}, {"atoms": "Ge2–O4", "group": "OH", "length_ang": 1.802, "bond_order": 0.72, "charge": -0.89, "hydrogen_bonds_accepted": 0}, {"atoms": "Ge2–O6", "group": "OH", "length_ang": 1.784, "bond_order": 0.76, "charge": -0.91, "hydrogen_bonds_accepted": 0}]}], "barrier": {"at_25_C_kJ_per_mol": {"ωB97M-V": 75.5, "PBE0-D3(BJ)": 70.9, "r²SCAN-D4": 56.9, "LC-ωPBE-D3(BJ)": 82.9, "ωB97M-V in C-PCM": 56.6}, "range_over_the_methods_kJ_per_mol": 26.3, "that_range_as_percent_of_ωB97M-V's_barrier": 35, "by_ωB97M-V_it_runs": "from the separate reactants to saddle 3", "its_parts_by_ωB97M-V_kJ_per_mol": {"energy_in_a_vacuum": -121.7, "the_continuum": 133.2, "zero_point_energy": 3.5, "thermal_enthalpy": -5.1, "minus_T_times_entropy": 65.6}, "the_same_rise_by_the_structures'_B3LYP-D4_kJ_per_mol": 84.7}, "rates": [{"celsius": 25, "barrier_by_ωB97M-V_kJ_per_mol": 75.5, "log10_of_the_rate_per_second_with_1_mol_per_L_of_etchant": {"ωB97M-V": -0.4, "PBE0-D3(BJ)": 0.4, "r²SCAN-D4": 2.8, "LC-ωPBE-D3(BJ)": -1.7, "ωB97M-V in C-PCM": 2.9}, "log10_of_the_dilute_rate_constant_from_the_separate_reactants_by_ωB97M-V_L_per_mol_s": -0.4}, {"celsius": 80, "barrier_by_ωB97M-V_kJ_per_mol": 87.3, "log10_of_the_rate_per_second_with_1_mol_per_L_of_etchant": {"ωB97M-V": 0.0, "PBE0-D3(BJ)": 0.6, "r²SCAN-D4": 2.7, "LC-ωPBE-D3(BJ)": -1.1, "ωB97M-V in C-PCM": 2.8}}], "net_reaction": {"about": "That bond's reaction with the neutral reagent, between separate molecules in the continuum with no explicit water, each at 1 mol/L but for water, which is pure. Against eight measured equilibria, ωB97M-V's net reactions are 28 kJ/mol (109%) too favourable for the four in which HF replaces a borate's OH, and 6 (47%) off on average for the rest.", "smiles": "O + [OH][Ge]([OH])([OH])[SnH3] >> [OH][Ge]([OH])([OH])[OH] + [SnH4]", "free_energy_at_25_C_kJ_per_mol": {"ωB97M-V": 2.7, "PBE0-D3(BJ)": 12.8, "r²SCAN-D4": 2.5, "LC-ωPBE-D3(BJ)": 2.1, "CCSD(T)": 7.1, "ωB97M-V in C-PCM": -9.0}, "energy_without_thermal_terms_by_ωB97M-V_kJ_per_mol": 20.0}, "other_saddles_or_held_points": {"about": "These are the structures' own B3LYP-D4 energies, with no thermal terms, above the reactants' complex. None is on the paths above.", "list": [{"between": ["intermediate 2", "an intermediate with the bond broken and a new group on the centre"], "is_a_saddle": true, "energy_kJ_per_mol": 63.1, "changing_bonds_ang": ["Ge–O 2.38"]}, {"between": ["an intermediate with the bond broken and a new group on the centre", "an intermediate with the bond broken and a new group on the centre"], "is_a_saddle": true, "energy_kJ_per_mol": 92.5, "changing_bonds_ang": ["O–H 1.20", "O–H 1.22", "O–H 1.04", "O–H 1.49"]}, {"between": ["intermediate 1", "an intermediate with the bond broken and a new group on the centre"], "is_a_saddle": true, "energy_kJ_per_mol": 100.7, "changing_bonds_ang": ["Ge–Sn 3.39", "Ge–O 2.15"]}, {"between": ["the products' complex", "an intermediate with the bond broken and a new group on the centre"], "is_a_saddle": true, "energy_kJ_per_mol": 109.8, "changing_bonds_ang": ["Sn–H 1.94", "O–H 1.32"]}, {"between": ["the products' complex", "an intermediate with the bond broken and a new group on the centre"], "is_a_saddle": true, "energy_kJ_per_mol": 115.7, "changing_bonds_ang": ["Sn–H 1.97", "O–H 1.29"]}]}, "starts_in_the_search": 8166, "series": ["M(OH)₃–M′H₃, in which what changes is the elements M and M′", "Ge(OH)₃–SnH₃ with each etchant"], "structures_ang": {"the separate cluster": ["O -2.094 -0.642 -0.150", "Ge -0.361 -0.566 0.392", "O 0.138 -2.298 0.310", "O -0.402 -0.466 2.198", "Sn 1.116 1.217 -0.856", "H -2.398 0.211 -0.502", "H 0.283 -2.593 -0.602", "H -0.485 0.450 2.508", "H 2.706 1.077 -0.251", "H 0.452 2.754 -0.523", "H 1.045 0.856 -2.523"], "the reactants' complex": ["O 1.068 -0.065 -1.354", "Ge 1.488 0.379 0.277", "O 3.289 0.707 0.269", "O 1.413 -1.076 1.378", "Sn 0.181 2.415 1.298", "O -0.934 -2.452 0.692", "O -1.339 0.775 -1.891", "O -2.584 -0.238 0.311", "O 0.280 -2.507 -1.799", "H -0.382 0.481 -1.705", "H 3.572 1.158 1.081", "H 0.572 -1.572 1.228", "H 1.173 3.281 2.400", "H -0.318 3.485 0.054", "H -1.213 1.874 2.142", "H -0.555 -2.585 -0.210", "H -1.315 1.743 -1.852", "H -2.158 0.175 -0.488", "H -2.384 0.376 1.035", "H -1.557 -1.696 0.582", "H 0.644 -1.573 -1.631", "H 1.058 -3.084 -1.818"], "saddle 1": ["O -0.925 -0.246 -1.446", "Ge -1.385 -0.112 0.305", "O -3.196 -0.075 -0.059", "O -1.262 1.607 0.881", "Sn -0.882 -2.138 1.875", "O 1.989 2.395 -0.491", "O 0.005 2.211 -2.456", "O 1.621 -1.429 -1.303", "O 1.093 0.215 0.592", "H -0.063 -0.712 -1.536", "H -3.715 -0.047 0.759", "H -0.312 1.738 1.050", "H -2.337 -2.934 2.314", "H 0.137 -3.227 1.034", "H -0.089 -1.571 3.282", "H 2.875 2.212 -0.835", "H 0.739 2.348 -1.813", "H -0.401 1.370 -2.151", "H 1.518 -0.833 -0.478", "H 1.482 -2.331 -0.978", "H 1.694 1.534 -0.030", "H 1.413 0.026 1.485"], "intermediate 1": ["O -0.483 -0.986 -2.195", "Ge -0.997 -0.665 -0.335", "O -2.426 -1.802 -0.522", "O -1.405 1.051 -0.898", "Sn 1.258 -1.602 0.655", "O 0.853 2.434 -0.121", "O 0.360 1.485 2.502", "O -1.552 -0.108 1.455", "O 1.738 0.696 -2.324", "H -0.194 -1.904 -2.308", "H -2.891 -1.860 0.328", "H -1.343 1.079 -1.866", "H 2.494 -0.420 0.782", "H 1.856 -2.861 -0.357", "H 1.025 -2.270 2.225", "H -0.009 2.063 -0.428", "H 1.021 0.892 2.887", "H 0.875 2.149 0.819", "H -0.354 0.879 2.153", "H -2.366 0.418 1.426", "H 0.972 0.071 -2.332", "H 1.570 1.261 -1.544"], "saddle 2": ["O -0.247 2.518 1.741", "Ge 0.053 0.977 0.863", "O -1.177 -0.353 0.914", "O 1.189 0.343 2.098", "Sn -2.044 2.260 -1.325", "O 1.178 0.996 -0.561", "O 1.726 -1.471 -1.727", "O -0.017 -2.747 0.005", "O 1.894 -2.345 1.922", "H -0.857 3.078 1.233", "H -1.928 -0.139 0.334", "H 1.423 -0.609 1.998", "H -1.531 2.541 -3.000", "H -3.533 1.385 -1.729", "H -2.812 3.842 -1.092", "H 0.759 1.460 -1.306", "H 1.454 -1.384 -2.653", "H 1.568 -0.581 -1.332", "H 0.559 -2.385 -0.710", "H -0.524 -1.962 0.309", "H 1.202 -2.623 1.269", "H 1.663 -2.801 2.745"], "intermediate 2": ["O -0.313 0.993 1.038", "Ge 0.780 -0.416 0.896", "O 1.212 -1.055 2.495", "O 0.033 -1.674 -0.130", "Sn -2.862 -1.602 2.635", "O 1.715 1.284 -2.195", "O -0.379 2.651 -1.154", "O 2.298 0.094 0.174", "O 0.291 -1.064 -2.876", "H -1.177 0.712 1.433", "H 0.388 -1.354 2.946", "H -0.844 -1.935 0.246", "H -2.515 0.104 2.108", "H -2.239 -2.232 1.047", "H -1.202 -1.735 3.362", "H -0.451 2.072 -0.357", "H -1.192 2.487 -1.657", "H 0.975 1.882 -1.910", "H 2.166 0.536 -0.706", "H 0.824 -0.249 -2.780", "H 0.135 -1.341 -1.948", "H 2.354 1.841 -2.666"], "saddle 3": ["O -1.647 -3.134 -0.979", "Ge -0.563 -1.743 -0.661", "O -0.965 -0.417 -1.830", "O -0.739 -1.243 0.989", "Sn -1.642 1.891 1.309", "O 1.065 -2.256 -1.170", "O 0.955 1.599 -1.607", "O 2.702 -0.201 -0.378", "O 1.581 -0.521 2.140", "H -1.565 -3.461 -1.890", "H -1.808 0.013 -1.607", "H -1.186 0.074 1.125", "H -1.765 2.602 2.902", "H -3.132 2.457 0.592", "H -0.506 3.004 0.565", "H 1.734 -1.561 -0.930", "H 0.594 2.191 -0.926", "H 0.248 0.924 -1.734", "H 2.391 -0.236 0.558", "H 2.157 0.509 -0.791", "H 0.710 -0.813 1.748", "H 1.382 0.322 2.575"], "the products' complex": ["O -0.714 2.014 -0.487", "Ge -1.004 0.242 -0.712", "O -0.088 -0.724 0.378", "O -0.728 -0.143 -2.451", "Sn 3.144 0.937 -1.296", "O -2.780 0.090 -0.644", "O -3.550 -0.037 1.997", "O -1.096 -0.914 2.773", "O 1.423 -2.662 -0.581", "H 0.233 2.188 -0.357", "H 2.275 2.027 -0.301", "H 0.218 -0.084 -2.667", "H 4.543 1.722 -1.899", "H 2.165 0.453 -2.615", "H 3.605 -0.435 -0.384", "H -3.102 0.069 0.292", "H -2.673 -0.319 2.371", "H -3.706 0.848 2.360", "H -0.667 -0.827 1.856", "H -0.615 -0.293 3.340", "H 0.840 -1.920 -0.234", "H 2.277 -2.233 -0.739"]}, "run_times": ["search by a learned potential (OrbMol-v2) plus a model of solvation, 3 runs (11 to 22 atoms): 81 to 1,545 s each on 16 vCPUs (AMD EPYC).", "convergence of saddles, with the descents to their ends, by B3LYP-D4 in C-PCM water, in PySCF, 8 runs (22 atoms): 379 to 1,198 s each on 8 vCPUs (AMD EPYC, Intel Xeon).", "relaxation of the lowest candidates by B3LYP-D4 in C-PCM water, in PySCF, 5 runs (22 atoms): 76 to 487 s each on 8 vCPUs (AMD EPYC).", "vibrations by B3LYP-D4 in C-PCM water, in PySCF, 7 runs (22 atoms): 474 to 910 s each on 16 vCPUs (AMD EPYC, Intel Xeon).", "def2-TZVPD single points in PySCF, in four functionals in SMD water, and in ωB97M-V also in C-PCM and a vacuum, 17 runs (3 to 22 atoms): 18 to 875 s each on 4 vCPUs (AMD EPYC, Intel Xeon).", "relaxation of the lowest candidates by B3LYP-D4 in C-PCM water, in PySCF, 5 runs (3 to 11 atoms): 13 to 164 s each on 4 vCPUs (AMD EPYC, Intel Xeon).", "vibrations by B3LYP-D4 in C-PCM water, in PySCF, 5 runs (3 to 11 atoms): 7 to 258 s each on 4 vCPUs (AMD EPYC).", "search by a learned potential (OrbMol-v2) plus a model of solvation, 3 runs (3 to 9 atoms): 10 to 198 s each on 4 vCPUs (AMD EPYC, Intel Xeon)."]}